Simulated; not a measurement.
{"formula": "La3YbO4Se3", "space_group": "Amm2", "property": "Bader charges", "method": {"name": "r²SCAN, with Bader's analysis of the density", "program": "our DFT code", "known_error": "In our tests on over 100 crystals, our DFT code's and VASP's mean charges of an element differed by 0.01 e in the median, and by about 0.3 e at most, in perchlorates, where our DFT code's match a calculation with all the electrons."}, "notes": ["Sites are numbered by element in the order of the structure's list, and are given only where an element's atoms differ by 0.05 e or more.", "A Bader charge is not an oxidation state: in a salt it's usually smaller, and in an alloy it also counts how the atoms share the space.", "Our own script averages the atoms' charges, and gives any maximum of the density on a bond between two like atoms of a non-metal or metalloid to those atoms.", "The values leave out spin–orbit coupling.", "The remaining notes are on the crystal's structure and ground state.", "r²SCAN binds trivalent Yb too weakly, by about 0.6 eV for each Yb atom beyond its usual error, and divalent YbCl₂ by 0.4, in our tests against measurement. It also puts Yb's filled 4f levels too high, which narrows the gap of a compound of divalent Yb or closes it.", "Beside the open 4f shell of trivalent Ce, Eu or Yb, the gap in r²SCAN usually opens at the 4f levels, and was 4 to 8 times too narrow in our tests on five oxides.", "r²SCAN can choose the wrong magnetic order, or give one to a crystal that really has none."], "values": {"mean_charges_e": {"La": 2.05, "Yb": 1.99, "O": -1.37, "Se": -0.88}, "charges_of_unlike_sites_e": {"Se1": -1.19, "Se2": -0.73}, "mean_basin_volumes_Å3": {"La": 19.9, "Yb": 13.9, "O": 14.2, "Se": 30.9}}, "structure": {"cell": {"a": 8.438, "b": 4.022, "c": 13.146}, "sites": [["La", "2a", 0, 0, 0], ["La", "4c", 0.242, 0, 0.3143], ["Yb", "2b", 0.5, 0, 0.9744], ["O", "2a", 0, 0, 0.4116], ["O", "2b", 0.5, 0, 0.3877], ["O", "4c", 0.2527, 0, 0.9101], ["Se", "2a", 0, 0, 0.6888], ["Se", "4c", 0.355, 0, 0.6306]], "relaxed_in": "r²SCAN", "starting_structure": "a calculated one from the Open Quantum Materials Database"}, "ground_state": {"method": "r²SCAN", "program": "our DFT code", "energy_above_hull_meV_per_atom": 17, "magnetic_order": "antiferromagnetic"}, "run_times": {"this_property": ["Our DFT code, r²SCAN single point with Bader charges, with its SCF unconverged (22 atoms, 192 k-points, spin-polarised): 31 min on 16 vCPUs (Intel Xeon).", "Our DFT code, r²SCAN single point with Bader charges (22 atoms, 192 k-points, spin-polarised): 10 min on 32 vCPUs (Intel Xeon).", "Together these used 14 vCPU-hours."]}}